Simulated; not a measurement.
{"formula": "La2Ni2SbAs", "space_group": "P-6m2", "property": "plasma frequency and Fermi velocity", "method": {"name": "r²SCAN", "program": "The DFT code and BoltzTraP2 26.3.1", "known_error": "In our tests on 28 metals, its plasma frequencies missed the measured ones by 13% in the median and were mostly too high, most of all in the magnets Fe and FeSn, at 1.7 and 2.6 times the measured."}, "notes": ["BoltzTraP2 interpolated the bands from 135 irreducible k-points. The sums over the Fermi surface are at 300 K, without spin–orbit coupling. The plasma frequency is Drude's, unscreened. All electrons are taken to have one mean free path λ, which isn't calculated. Correlations that make electrons heavier are left out."], "values": {"plasma_frequency_eV": 2.49, "rms_fermi_velocity_1e5_m_per_s": 3.82, "resistivity_times_mean_free_path_1e-16_ohm_m2": 32.1, "lowest_plasma_frequency_eV": 1.42, "highest_plasma_frequency_eV": 2.88, "resistivity_times_mean_free_path_along_best_axis_1e-16_ohm_m2": 24.9, "resistivity_times_mean_free_path_along_worst_axis_1e-16_ohm_m2": 76.0}, "structure": {"cell": {"a": 4.272, "c": 8.443}, "sites": [["La", "2g", 0, 0, 0.2369], ["Ni", "1c", "1/3", "2/3", 0], ["Ni", "1f", "2/3", "1/3", 0.5], ["Sb", "1d", "1/3", "2/3", 0.5], ["As", "1e", "2/3", "1/3", 0]], "relaxed_in": "r²SCAN", "starting_structure": "a calculated one from the Open Quantum Materials Database"}, "ground_state": {"method": "r²SCAN", "program": "dft", "energy_above_hull_meV_per_atom": 71, "magnetic_order": "none"}, "notes_on_the_results": {"notes": ["The plasma frequency is 2.88 eV in the ab plane and 1.42 along c, with a root mean square of 2.49. On their own k-mesh, these sums have 0.36 states per eV and atom at the Fermi level.", "The resistivity times λ is 24.9 × 10⁻¹⁶ Ω m² in the ab plane and 76.0 along c, with a harmonic mean of 32.1."]}, "run_times": {"this_property": ["r²SCAN single point with band energies, 2 runs (6 atoms, 405 k-points): 12 s (bands at 64 k-points) and 35 s (bands at 135 k-points) on 4 vCPUs.", "r²SCAN single point with band energies (6 atoms, 405 k-points, bands at 320 k-points): 11 s on 16 vCPUs (AMD EPYC).", "BoltzTraP2, band interpolation and Boltzmann transport, 2 runs (6 atoms, 6 bands): 3 s (64 irreducible k-points) and 4 s (135 irreducible k-points) on 4 vCPUs (AMD EPYC).", "Together these used 6.5 vCPU-minutes."]}}